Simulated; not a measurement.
{"material": "amorphous SiO₂/largely crystalline HfO₂ with an oxide layer of 75% La and 25% B", "family": "dipole layers between amorphous silica and largely crystalline hafnia", "design": {"dopant": "B", "codopant": "La", "share": 75}, "added_cations_1e14_per_cm2": {"B": 1.81, "La": 5.44}, "method": "Learned potentials made this structure. NEP89 quenched the two films, and PET-MAD relaxed them, and then, with every mass set to 25 u, melted the middle of the stack at 5000 K, held it at 3200 K for 4.5 ps, cooled it to 1400 K in 9 ps and then to 100 K, and relaxed it. r²SCAN at 500 eV (PAW, Γ point, dipole correction) then relaxed it for up to 12 steps, towards 0.12 eV/Å. Atoms tagged 0 stayed where the potentials put them, and those tagged 2 moved as one body. The undoped stacks' and crystalline oxides' values were calculated beforehand in the DFT code, with the same PAW files. A threshold shift is the vacuum step of a blank, which is the same stack with a layer of HfO₂, less this stack's.", "check_against_measurements": "This method missed its check: for six elements, differences between mean shifts were 0.32 V off, where 0.25 was allowed and predicting no change gives 0.44. That supports a large change's direction, and not its size. The other quantities are unchecked.", "limits": "There is no silicon channel, gate metal or fixed charge, and the layer was put at the interface by hand. The potentials have no explicit long-range electrostatics. PET-MAD's energies favour large dipoles more than r²SCAN's do, so it probably exaggerates differences between layers. The slab's free faces can set its gap. The melt's height is fixed by an assumed volume for each oxide, which the added thickness mostly repeats.", "note": "This is one small glass. Its step scatters from glass to glass by 0.6 to 1.2 V, depending on the layer, so only the mean of many is a prediction. A state's shares are as the DFT code divides it among the atoms, and another division would give other shares.", "zero_of_the_shifts": "The blank only adds HfO₂ to HfO₂, which should shift nothing, yet its vacuum step lies 0.26 ± 0.05 V from that of the stack with no layer, for an unknown cause. So the zero of these shifts is unsure by about that much, and those from the blank were mostly more negative than the measured ones.", "threshold_shift_of_all_cells_V": {"mean": -0.609, "standard_error": 0.068, "cells": 127, "mean_from_the_stack_with_no_layer": -0.345}, "r2SCAN": {"vacuum_step_hafnia_less_silica_eV": -1.712, "slab_gap_eV": 4.192, "highest_filled_state_shares": {"Si": 0.04, "O": 0.93, "Hf": 0.0, "B": 0.0, "La": 0.04}, "lowest_empty_state_shares": {"Si": 0.0, "O": 0.28, "Hf": 0.35, "B": 0.0, "La": 0.37}, "threshold_shift_V": -0.201, "largest_force_left_eV_per_angstrom": 0.064, "dopants": {"B": {"effective_coordination_number": 3.43, "oxygen_bond_angstrom": 1.429, "share_of_its_oxygens_on_Si": 0.0, "share_of_its_oxygens_on_Hf": 0.71}, "La": {"effective_coordination_number": 5.44, "oxygen_bond_angstrom": 2.43, "share_of_its_oxygens_on_Si": 0.66, "share_of_its_oxygens_on_Hf": 0.45}}, "Si_O_Si_bridges": 40, "oxygens_on_one_Si": 16, "O_O_bonds": 0}, "structure_from_the_learned_potentials": {"cell_angstrom": [10.5, 10.5, 29.0], "elements": "Si Si O O O O Si Si O Si Si Si O O Si O O O O O Si Si Si O Si Si O O Si Si O Si O O O O O Si Si O O O O O O O O O O O Si O Si O O O Si O O O Si O O O O O O O O Si Si O O O O O O O O Hf Hf O Hf Hf O O Hf O O Hf Hf O O O Hf O O O O O O O Hf O O Hf Hf Hf Hf O O Hf Hf O O O Hf Hf O O O O O O Hf O O Hf Hf O O O O Hf O O Hf O O O Hf O Hf O O O B B O La O O O O O O O La La La La O La O", "tags": "01010001011101111101010101100000111011110001101110110101101000011001101012222211222222211221121212121111111222211221222111212212121221111122111111111111111111111111", "positions_angstrom": [[0.085, 1.847, 6.132], [1.094, 8.244, 9.219], [5.733, 1.923, 8.794], [1.317, 2.65, 11.138], [9.48, 2.924, 5.5], [9.494, 8.159, 6.071], [8.336, 3.964, 6.127], [1.784, 8.897, 12.111], [6.788, 7.422, 5.842], [2.947, 2.743, 11.243], [6.82, 2.214, 10.01], [4.454, 4.098, 15.771], [6.843, 3.628, 5.553], [3.475, 3.823, 12.271], [5.852, 8.137, 10.726], [1.338, 5.413, 14.118], [5.532, 6.921, 11.7], [2.029, 7.327, 12.627], [8.656, 5.58, 6.023], [9.936, 6.568, 12.713], [0.212, 9.227, 6.423], [0.307, 3.878, 10.964], [4.4, 2.756, 8.399], [9.58, 4.009, 12.043], [8.275, 7.118, 6.503], [8.576, 7.286, 9.682], [1.802, 8.974, 10.492], [4.267, 8.167, 5.06], [3.259, 9.254, 5.81], [3.869, 7.798, 8.179], [1.657, 8.867, 5.699], [5.261, 3.991, 5.814], [7.955, 2.142, 15.551], [8.4, 5.957, 10.632], [10.058, 3.388, 15.11], [4.216, 2.88, 5.188], [0.424, 9.454, 12.666], [3.531, 0.554, 13.216], [8.836, 5.463, 12.114], [3.584, 3.108, 9.76], [1.594, 2.156, 5.582], [10.28, 0.24, 5.936], [2.362, 7.375, 8.606], [4.897, 8.02, 9.407], [3.344, 1.249, 11.766], [8.092, 7.309, 8.124], [8.332, 1.793, 9.471], [2.754, 1.045, 14.515], [6.673, 3.73, 10.468], [3.715, 9.208, 7.381], [9.566, 1.858, 15.509], [7.477, 8.286, 10.357], [5.203, 6.975, 5.739], [7.71, 5.344, 13.248], [8.313, 3.641, 7.708], [5.15, 0.573, 13.556], [6.277, 0.13, 12.385], [0.012, 2.103, 7.733], [10.203, 7.536, 9.752], [4.516, 6.73, 7.179], [3.172, 1.799, 5.859], [5.078, 5.465, 5.114], [3.427, 1.845, 7.47], [1.164, 5.239, 11.298], [10.133, 3.812, 9.523], [3.462, 0.288, 5.303], [4.916, 3.97, 7.426], [5.53, 9.526, 11.482], [6.574, 1.354, 11.381], [9.313, 2.744, 8.601], [1.019, 6.058, 12.693], [0.502, 9.185, 8.041], [5.577, 4.208, 14.596], [4.283, 4.28, 22.127], [1.806, 2.524, 23.885], [4.615, 6.029, 23.939], [9.865, 2.522, 23.939], [1.807, 6.027, 23.885], [4.003, 9.263, 16.422], [9.444, 5.96, 18.421], [3.172, 9.526, 22.412], [7.055, 9.528, 23.883], [5.76, 7.775, 23.513], [0.509, 4.271, 23.514], [4.283, 0.777, 22.128], [1.755, 7.777, 21.926], [0.508, 7.773, 23.513], [2.952, 9.563, 20.235], [3.071, 9.479, 12.966], [0.511, 0.772, 23.515], [8.423, 9.525, 22.412], [0.124, 4.254, 18.025], [7.943, 6.028, 20.155], [9.535, 0.774, 22.127], [4.182, 2.546, 18.661], [7.006, 7.773, 21.926], [5.194, 7.326, 18.948], [1.806, 9.524, 23.885], [0.456, 9.647, 19.586], [7.057, 6.028, 23.886], [8.063, 4.239, 18.119], [2.601, 1.018, 18.164], [6.853, 4.155, 19.86], [0.905, 8.214, 15.695], [5.707, 2.422, 20.026], [1.369, 7.884, 19.754], [1.46, 4.226, 19.797], [3.172, 6.028, 22.412], [5.758, 0.775, 23.514], [4.614, 9.525, 23.939], [7.053, 2.524, 23.884], [4.335, 9.239, 18.606], [1.108, 4.5, 15.923], [9.866, 6.023, 23.936], [1.755, 4.276, 21.929], [5.153, 4.604, 18.994], [8.422, 2.522, 22.413], [8.423, 6.023, 22.411], [4.612, 2.529, 23.94], [8.153, 9.548, 20.28], [2.891, 2.571, 20.313], [9.981, 6.094, 16.25], [9.533, 4.271, 22.128], [8.212, 2.576, 20.284], [3.173, 2.528, 22.412], [7.005, 0.775, 21.927], [0.349, 2.376, 19.789], [5.758, 4.277, 23.515], [9.284, 2.544, 18.502], [7.003, 4.277, 21.929], [7.92, 7.343, 17.917], [1.755, 0.778, 21.927], [9.534, 7.774, 22.125], [6.966, 7.985, 19.807], [2.734, 4.119, 18.232], [2.805, 5.936, 20.207], [6.777, 0.648, 19.774], [0.212, 7.529, 17.969], [4.284, 7.777, 22.125], [9.865, 9.523, 23.938], [1.586, 0.714, 19.868], [0.252, 5.994, 19.972], [3.777, 5.978, 18.366], [5.603, 9.511, 20.221], [10.329, 1.668, 16.979], [5.025, 2.923, 16.774], [7.475, 8.434, 17.17], [0.596, 7.132, 16.626], [7.495, 10.146, 13.288], [9.241, 8.912, 14.0], [7.758, 8.809, 15.925], [5.134, 0.702, 18.314], [10.06, 0.53, 14.791], [7.831, 1.183, 18.115], [6.599, 9.218, 17.914], [4.465, 5.668, 16.392], [2.893, 3.769, 15.502], [6.268, 0.519, 16.172], [5.524, 4.732, 12.108], [3.156, 7.501, 15.136], [7.788, 4.515, 15.4], [2.794, 7.87, 18.346], [1.644, 0.1, 16.175], [1.847, 6.252, 16.677]]}, "structure_after_r2SCAN": {"cell_angstrom": [10.5, 10.5, 29.0], "elements": "Si Si O O O O Si Si O Si Si Si O O Si O O O O O Si Si Si O Si Si O O Si Si O Si O O O O O Si Si O O O O O O O O O O O Si O Si O O O Si O O O Si O O O O O O O O Si Si O O O O O O O O Hf Hf O Hf Hf O O Hf O O Hf Hf O O O Hf O O O O O O O Hf O O Hf Hf Hf Hf O O Hf Hf O O O Hf Hf O O O O O O Hf O O Hf Hf O O O O Hf O O Hf O O O Hf O Hf O O O B B O La O O O O O O O La La La La O La O", "tags": "01010001011101111101010101100000111011110001101110110101101000011001101012222211222222211221121212121111111222211221222111212212121221111122111111111111111111111111", "positions_angstrom": [[0.085, 1.847, 6.132], [1.106, 8.265, 9.2], [5.733, 1.923, 8.794], [1.313, 2.708, 11.139], [9.48, 2.924, 5.5], [9.494, 8.159, 6.071], [8.336, 3.964, 6.127], [1.778, 9.012, 11.984], [6.788, 7.422, 5.842], [2.94, 2.834, 11.2], [6.826, 2.333, 9.953], [4.293, 4.216, 15.487], [6.843, 3.628, 5.553], [3.46, 3.942, 12.2], [5.859, 8.268, 10.698], [1.375, 5.608, 14.038], [5.517, 7.177, 11.808], [1.984, 7.428, 12.438], [8.656, 5.58, 6.023], [9.896, 6.63, 12.641], [0.212, 9.227, 6.423], [0.29, 3.918, 10.938], [4.4, 2.756, 8.399], [9.561, 4.059, 12.011], [8.275, 7.118, 6.503], [8.587, 7.338, 9.663], [1.834, 9.11, 10.38], [4.267, 8.167, 5.06], [3.259, 9.254, 5.81], [3.869, 7.798, 8.179], [1.657, 8.867, 5.699], [5.261, 3.991, 5.814], [7.862, 2.269, 15.295], [8.401, 5.986, 10.554], [9.986, 3.553, 14.947], [4.216, 2.88, 5.188], [0.438, 9.579, 12.559], [3.53, 0.63, 13.095], [8.816, 5.51, 12.036], [3.582, 3.196, 9.724], [1.594, 2.156, 5.582], [10.28, 0.24, 5.936], [2.362, 7.375, 8.606], [4.909, 7.989, 9.402], [3.375, 1.334, 11.657], [8.092, 7.309, 8.124], [8.327, 1.812, 9.481], [2.756, 1.161, 14.365], [6.686, 3.882, 10.267], [3.715, 9.208, 7.381], [9.48, 2.019, 15.28], [7.494, 8.339, 10.346], [5.203, 6.975, 5.739], [7.622, 5.44, 13.092], [8.313, 3.641, 7.708], [5.143, 0.626, 13.441], [6.269, 0.286, 12.238], [0.012, 2.103, 7.733], [10.215, 7.592, 9.778], [4.516, 6.73, 7.179], [3.172, 1.799, 5.859], [5.078, 5.465, 5.114], [3.427, 1.845, 7.47], [1.123, 5.3, 11.222], [10.131, 3.828, 9.496], [3.462, 0.288, 5.303], [4.916, 3.97, 7.426], [5.545, 9.759, 11.232], [6.539, 1.625, 11.398], [9.313, 2.744, 8.601], [0.985, 6.151, 12.594], [0.502, 9.185, 8.041], [5.424, 4.337, 14.326], [3.978, 4.462, 21.832], [1.502, 2.706, 23.59], [4.311, 6.211, 23.644], [9.56, 2.704, 23.644], [1.502, 6.209, 23.59], [3.808, 9.372, 16.174], [9.201, 6.156, 18.155], [2.868, 9.708, 22.117], [6.75, 9.71, 23.588], [5.456, 7.957, 23.218], [0.204, 4.454, 23.219], [3.978, 0.959, 21.833], [1.45, 7.959, 21.631], [0.203, 7.955, 23.218], [2.661, 9.768, 19.974], [3.077, 9.553, 12.846], [0.206, 0.954, 23.219], [8.119, 9.707, 22.116], [-0.153, 4.426, 17.816], [7.649, 6.2, 19.873], [9.23, 0.956, 21.832], [3.932, 2.708, 18.348], [6.701, 7.955, 21.631], [4.919, 7.499, 18.624], [1.502, 9.706, 23.59], [0.166, 9.857, 19.293], [6.752, 6.21, 23.591], [7.796, 4.405, 17.837], [2.383, 1.157, 17.892], [6.556, 4.338, 19.553], [0.74, 8.337, 15.442], [5.435, 2.599, 19.723], [1.079, 8.101, 19.476], [1.186, 4.398, 19.516], [2.867, 6.211, 22.117], [5.453, 0.957, 23.219], [4.31, 9.707, 23.643], [6.748, 2.706, 23.588], [4.062, 9.429, 18.316], [1.035, 4.607, 15.843], [9.561, 6.205, 23.641], [1.45, 4.458, 21.634], [4.831, 4.773, 18.721], [8.117, 2.704, 22.118], [8.118, 6.206, 22.116], [4.308, 2.711, 23.645], [7.866, 9.71, 19.996], [2.624, 2.771, 20.007], [9.836, 6.248, 16.016], [9.228, 4.453, 21.833], [7.929, 2.77, 19.998], [2.868, 2.71, 22.116], [6.7, 0.957, 21.632], [0.073, 2.55, 19.549], [5.453, 4.459, 23.22], [9.025, 2.703, 18.243], [6.698, 4.459, 21.634], [7.685, 7.522, 17.639], [1.451, 0.96, 21.632], [9.229, 7.956, 21.829], [6.671, 8.148, 19.513], [2.407, 4.261, 17.867], [2.532, 6.076, 19.894], [6.502, 0.811, 19.48], [-0.029, 7.724, 17.703], [3.979, 7.959, 21.83], [9.56, 9.705, 23.643], [1.316, 0.901, 19.574], [-0.03, 6.198, 19.721], [3.48, 6.172, 18.058], [5.32, 9.681, 19.933], [10.152, 1.8, 16.789], [4.908, 3.098, 16.528], [7.28, 8.64, 16.922], [0.41, 7.279, 16.383], [7.491, 10.239, 13.076], [9.194, 9.003, 13.816], [7.624, 9.056, 15.706], [4.895, 0.873, 18.023], [9.996, 0.705, 14.548], [7.596, 1.338, 17.849], [6.367, 9.392, 17.652], [4.257, 5.784, 16.105], [2.749, 3.804, 15.269], [6.115, 0.673, 15.912], [5.473, 4.901, 11.855], [3.043, 7.594, 14.839], [7.606, 4.609, 15.216], [2.519, 8.086, 18.116], [1.494, 0.197, 15.908], [1.685, 6.42, 16.528]]}, "run_times": ["melt and quench of 2 cells with the learned potential PET-MAD, 64 runs (164 atoms): 2,073 to 5,187 s each on 4 vCPUs (AMD EPYC, Intel Xeon).", "r²SCAN relaxation, 127 runs (164 atoms): 141 to 1,256 s each on 16 vCPUs (AMD EPYC, Intel Xeon).", "HSE06 single point, 4 runs (164 atoms): 614 to 1,033 s each on 16 vCPUs (Intel Xeon)."]}